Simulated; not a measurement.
{"formula": "Ba4AgF10", "space_group": "R-3m", "property": "lattice thermal conductivity", "of": {"temperature_K": 300}, "method": {"name": "harmonic phonons by finite displacements in r²SCAN", "program": "Our DFT code for the forces and phonopy 4.13 for the interpolation, with our own scripts for the force constants and sums", "known_error": "In our tests of r²SCAN, 11 of 136 crystals with a measured structure had an imaginary mode, and in 7 crystals whose lowest mode was at 20i to 73i cm⁻¹, VASP's lay within 9 cm⁻¹ of it."}, "notes": ["Wavevectors q are in the reciprocal axes of the conventional cell.", "The remaining notes are on the crystal's structure and ground state.", "r²SCAN can choose the wrong magnetic order, or give one to a crystal that really has none."], "caution": "Some of these results are doubtful; see the notes after them.", "structure": {"cell": {"a": 4.363, "c": 50.384}, "sites": [["Ag", "3a", 0, 0, 0], ["Ba", "6c", 0, 0, 0.2023], ["Ba", "6c", 0, 0, 0.3928], ["F", "6c", 0, 0, 0.0414], ["F", "6c", 0, 0, 0.149], ["F", "6c", 0, 0, 0.2559], ["F", "6c", 0, 0, 0.3427], ["F", "6c", 0, 0, 0.4466]], "relaxed_in": "r²SCAN", "starting_structure": "a calculated one from the Alexandria database"}, "values": {"conductivity_W_per_m_K": null}, "ground_state": {"method": "r²SCAN", "program": "our DFT code", "energy_above_hull_meV_per_atom": 55, "magnetic_order": "ferromagnetic", "kind_of_order_is_decided_in_this_method": false}, "notes_on_the_results": {"notes": ["No conductivity was calculated, since the Boltzmann equation needs every phonon to be real.", "With so small a gap the electrons are smeared by 0.15 eV, as a metal's are, which can put some of them across it.", "There are imaginary modes at 2 of the 4 wavevectors that were calculated. The lowest calculated mode is 185i cm⁻¹ at q = (1/2, 0, 1/2). It has 100% of its kinetic energy on F, and moves the atoms mostly perpendicular to c. F moves furthest. So the crystal would distort at 0 K, unless zero-point motion prevents it. Heat can make such a structure stable, which harmonic phonons can't show.", "The remaining notes are on the crystal's structure and ground state.", "The magnetic order is undecided, since the lowest states are too close to rank with confidence.", "Without a U, the gap in r²SCAN of a compound with moments on an open d shell can be several times too narrow."]}, "run_times": {"this_property": ["Our DFT code, r²SCAN single point, 57 runs (spin-polarised): from 13 s (15 atoms, 200 k-points) to 1.7 min (30 atoms, 100 k-points) on 16 vCPUs (AMD EPYC), summing to 62 min.", "phonopy, phonon spectrum and thermal properties from given force constants (15 atoms): 2 s on 4 vCPUs (Intel Xeon).", "phonopy, phonon density of states from given force constants (15 atoms): 1 s on 4 vCPUs (Intel Xeon).", "Together these used 17 vCPU-hours."]}}